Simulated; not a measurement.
{"formula": "Ta2W2O11", "space_group": "C2", "property": "band gap", "method": {"name": "HSE06, without phonons or spin–orbit coupling, but for the values that name the coupling", "program": "dft", "known_error": "In our tests on 25 oxides of early transition metals to which it gave 2 to 4 eV, HSE06 missed the measured gap, mostly an edge of absorption, by 0.4 eV on average, and was usually too wide."}, "notes": ["HSE06's band edges were sought on its k-mesh, at points where the ground state's bands lie at or near their edges, and where its own levels pointed to a narrower gap. So a place that symmetry doesn't fix is usually taken from those bands, and is only rough.", "The change that spin–orbit coupling makes to the gap is from HSE06 made self-consistent with it.", "Coordinates of k are in the reciprocal axes of the conventional cell."], "caution": "The crystal's structure or ground state is in some doubt; see the notes after the results.", "values": {"band_gap_eV": 3.55, "gap_type": "indirect", "valence_top_at": "near k = (1, 0.2, 0)", "conduction_bottom_at": "zone-boundary point k = (0, 0, 0.5)", "least_direct_gap_eV": 3.65, "least_direct_gap_at": "zone-boundary point k = (1, 0, 0)", "band_gap_with_spin_orbit_eV": 3.43, "least_direct_gap_with_spin_orbit_eV": 3.59}, "structure": {"cell": {"a": 12.588, "b": 7.232, "c": 13.861, "beta": 114.86}, "sites": [["Ta", "4c", 0.2332, 0, 0.2717], ["Ta", "4c", 0.2492, 0.3315, 0.9613], ["W", "2a", 0, 0.1079, 0], ["W", "2b", 0, 0.5818, 0.5], ["W", "4c", 0.2296, 0.2729, 0.4878], ["O", "4c", 0.0904, 0.3635, 0.4727], ["O", "4c", 0.095, 0.2693, 0.9717], ["O", "4c", 0.0976, 0.7361, 0.4765], ["O", "4c", 0.0937, 0.9031, 0.98], ["O", "4c", 0.1058, 0.0885, 0.1491], ["O", "4c", 0.1054, 0.5605, 0.646], ["O", "4c", 0.1995, 0.8343, 0.3528], ["O", "4c", 0.2021, 0.2155, 0.3522], ["O", "4c", 0.2136, 0.5807, 0.9925], ["O", "4c", 0.2201, 0.3408, 0.8185], ["O", "4c", 0.222, 0.0346, 0.5246]], "relaxed_in": "r²SCAN", "starting_structure": "a calculated one from the Alexandria database"}, "ground_state": {"method": "r²SCAN", "program": "dft", "energy_above_hull_meV_per_atom": 111, "band_gap_eV": 2.54, "band_gap_with_spin_orbit_eV": 2.42, "magnetic_order": "none"}, "notes_on_the_results": {"notes": ["The remaining notes are on the crystal's structure and ground state.", "Another structure of this formula, one from OQMD in space group R-3m, lies 77 meV per atom below the crystal."]}, "run_times": {"this_property": ["HSE06 single point with band energies, 2 runs (30 atoms, bands at 5 k-points): 44 s (15 k-points) and 48 s (9 k-points) on 16 vCPUs (AMD EPYC).", "HSE06+SOC single point with band energies (30 atoms, 9 k-points, bands at 5 k-points): 3.6 min on 32 vCPUs (AMD EPYC).", "Together these used 2.3 vCPU-hours."]}}